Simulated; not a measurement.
{"formula": "RbAgHfTeSe2", "space_group": "P2_1/m", "property": "electric field gradients and quadrupole couplings", "method": {"name": "r²SCAN+rVV10", "program": "dft", "known_error": "In our tests on 74 crystals, 83 quadrupole couplings of various elements lay typically 10% from the measured ones, and within 25% four times in five, though small ones can be far off."}, "notes": ["The gradients are for atoms at rest. Vzz is the tensor's principal value of largest size. A coupling is the size of eQVzz/h, for the isotope's tabulated quadrupole moment Q (Stone, IAEA, INDC(NDS)-0833, 2021). A site's number counts its element's sites in the structure's order.", "Spin–orbit coupling is left out, which can move the gradients at and beside Hf and Te. In our tests it moved some heavy elements' by next to nothing, and Bi's in Bi₂Se₃ by over half.", "The remaining notes are on the crystal's structure and ground state.", "The ground state's two gaps alone don't show whether spin–orbit coupling has inverted the bands.", "r²SCAN+rVV10 puts Cu's and Ag's filled d levels too high, so such a compound's gap is typically 0.6 to 1.1 eV too narrow, and can close."], "caution": "Some of these results are doubtful; see the notes after them.", "values": {"sites": {"Rb": {"Vzz_1e21_V_per_m2": -2.1, "asymmetry": 0.91, "Vzz_axis": "at 36° to its shortest bond (to Se)", "isotope": "87Rb", "quadrupole_coupling_size_MHz": 6.77, "highest_NQR_line_MHz": 3.83}, "Ag": {"Vzz_1e21_V_per_m2": -0.66, "asymmetry": 0.91}, "Hf": {"Vzz_1e21_V_per_m2": -9.51, "asymmetry": 0.84, "isotope": "177Hf", "quadrupole_coupling_size_MHz": 775, "highest_NQR_line_MHz": 154}, "Te": {"Vzz_1e21_V_per_m2": 22.5, "asymmetry": 0.02}, "Se1": {"Vzz_1e21_V_per_m2": 8.82, "asymmetry": 0.9}, "Se2": {"Vzz_1e21_V_per_m2": -4.83, "asymmetry": 0.72}}}, "structure": {"cell": {"a": 8.71, "b": 4.011, "c": 10.268, "beta": 110.7}, "sites": [["Rb", "2e", 0.2264, 0.25, 0.2498], ["Ag", "2e", 0.0715, 0.25, 0.6017], ["Hf", "2e", 0.6814, 0.25, 0.154], ["Te", "2e", 0.7223, 0.25, 0.4408], ["Se", "2e", 0.1214, 0.25, 0.8696], ["Se", "2e", 0.5409, 0.25, 0.8724]], "relaxed_in": "r²SCAN+rVV10", "starting_structure": "a calculated one from the Open Quantum Materials Database"}, "ground_state": {"method": "r²SCAN+rVV10", "program": "dft", "energy_above_hull_meV_per_atom": 0, "magnetic_order": "none"}, "notes_on_the_results": {"notes": ["Where the asymmetry is near 1, Vzz's sign and axis say little."]}, "run_times": {"this_property": ["r²SCAN+rVV10 single point with electric field gradients (12 atoms, 120 k-points): 15 s on 16 vCPUs (Intel Xeon)."]}}